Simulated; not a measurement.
{"formula": "NaNi4S2", "space_group": "Cmmm", "property": "relaxed structure and formation energy", "method": {"name": "r²SCAN", "program": "dft", "known_error": "On magnetic metals in our tests, it missed measured formation enthalpies by 0.08 eV per atom and volumes by 2% on average. Its competing phases and elements may have used any of our builds. Put on one zero, their energies agreed within 0.13 meV per atom in nine of ten, but about one magnetic run in fifty ended in another state."}, "notes": ["A learned potential took the relaxation's first steps, and DFT finished it. No distortion of lower symmetry was looked for, except any that an order of spins or orbitals brings, so the crystal may be unstable against one.", "The hull is built from a list of measured and predicted phases of these elements, in the same method. Most of those were relaxed by a learned potential and then loosely by DFT, which in a few left the potential's cell as it was.", "In our tests the cohesive energies of 22 transition metals missed by 0.4 eV per atom on average, and a compound carries its elements' errors in proportion.", "The states at the Fermi level are averaged over about 0.1 eV.", "A label such as Ni1 counts that element's sites, in the structure's order.", "The formation energy is relative to bcc Na, ferromagnetic fcc Ni and orthorhombic S₈.", "Our list of phases has no other structure of this formula, so none was compared.", "r²SCAN can give a metal moments that are too large, or that the real one lacks, and can choose the wrong order."], "caution": "Some of these results are doubtful; see the notes after them.", "values": {"formation_energy_eV_per_atom": -0.474, "energy_above_hull_meV_per_atom": 31, "cohesive_energy_eV_per_atom": 4.13, "band_gap_eV": 0.0, "states_at_fermi_level_per_eV_per_atom": 0.45, "unenhanced_sommerfeld_coefficient_mJ_per_K2_per_mol_of_atoms": 1.05, "density_g_per_cm3": 5.34, "volume_Å3_per_atom": 14.29, "magnetic_order": "antiferromagnetic", "kind_of_order_is_decided_in_this_method": false, "net_moment_μB_per_formula_unit": 0.0, "dimensions_of_bonding": 3, "is_polar": false, "nearest_neighbours_Å": {"Ni–S": 2.2, "Na–S": 3.06}, "neighbours": {"Na": "8 S at 3.06 Å [NaS₈ cube]", "Ni1": "2 S at 2.20 Å (109° apart) and 8 Ni (2 at 2.52 and 6 at 2.53 Å)", "Ni2": "2 S at 2.21 Å (108° apart) and 8 Ni (2 at 2.49, 2 at 2.52 and 4 at 2.53 Å)", "S": "4 Ni (2 at 2.20 and 2 at 2.21 Å) and 4 Na at 3.06 Å [SNi₄Na₄ square antiprism]"}, "shortest_distances_of_other_pairs_Å": {"Na–Ni": 3.49, "Na–Na": 3.57}, "lowest_mixture_of_other_formulas": [{"formula": "Ni3S2", "space_group": "R32", "share_of_atoms": 0.536, "formation_energy_eV_per_atom": -0.432, "structure_is_from": "the Materials Project"}, {"formula": "Ni", "share_of_atoms": 0.25}, {"formula": "Na2S", "space_group": "Fm-3m", "share_of_atoms": 0.214, "formation_energy_eV_per_atom": -1.274, "structure_is_from": "the Materials Project"}], "energy_above_that_mixture_meV_per_atom": 31}, "structure": {"cell": {"a": 3.569, "b": 15.595, "c": 3.594}, "sites": [["Na", "2a", 0, 0, 0], ["Ni", "4i", 0, 0.3077, 0], ["Ni", "4j", 0, 0.1941, 0.5], ["S", "4j", 0, 0.3894, 0.5]], "relaxed_in": "r²SCAN", "before_relaxation": {"source": "a calculated one from the Alexandria database", "space_group": "Cmmm", "cell": {"a": 3.668, "b": 15.143, "c": 3.661}, "sites": [["Na", "2a", 0, 0, 0], ["Ni", "4i", 0, 0.3104, 0], ["Ni", "4j", 0, 0.1919, 0.5], ["S", "4j", 0, 0.3883, 0.5]]}}, "notes_on_the_results": {"notes": ["Through its 8 S, Na shares faces with 4 Na, and edges with 4 Na. That count leaves out Ni.", "The relaxed crystal is itself among the listed phases, one from Alexandria.", "The magnetic order is undecided, since the lowest states are too close to rank with confidence."]}, "run_times": {"relaxation_and_ground_state": ["The learned potential PET-OMat, first guess at the structure, which DFT may not use (7 atoms): 13 s on 4 vCPUs (AMD EPYC).", "r²SCAN single point, 8 runs (7 atoms): from 6 s (360 k-points, light settings) to 21 s (384 k-points, spin-polarised, light settings) on 4 vCPUs (Intel Xeon), summing to 1.9 min.", "r²SCAN single point, 21 runs (spin-polarised): from 6 s (7 atoms, 1,080 k-points) to 24 s (14 atoms, 192 k-points, light settings) on 16 vCPUs, summing to 5.1 min.", "r²SCAN relaxation (7 atoms, 432 k-points, spin-polarised, 6 steps): 22 s on 16 vCPUs (Intel Xeon).", "r²SCAN single point (7 atoms, 360 k-points, spin-polarised, light settings): 22 s on 4 vCPUs (Intel Xeon).", "r²SCAN single point with band energies (14 atoms, 540 k-points, bands at 226 k-points, spin-polarised): 48 s on 16 vCPUs (Intel Xeon).", "Together these used 1.8 vCPU-hours."]}}